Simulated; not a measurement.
{"material": "amorphous Sb₂₈Ge₂₄Te₂₆S₂₂", "family": "selector and phase-change alloys", "design": {"base": "Sb", "second": "Te", "second_percent": 26, "third": "S", "third_percent": 22, "fourth": "Ge", "fourth_percent": 24}, "nominal_atomic_percent": {"Ge": 24.0, "S": 22.0, "Sb": 28.0, "Te": 26.0}, "method": "One cell of this glass, which learned potentials quenched from the melt and DFT then relaxed. One cell's values scatter about the glass's. The melts were cooled under a load, which was chosen to bring six trial glasses near their measured densities. So fast a quench leaves more disorder than a real glass has, and the composition may really crystallise or unmix. VASP then calculated the cells in r²SCAN+rVV10 at one k-point, without spin. A cell counts as relaxed if no force is over 0.15 eV/Å. A learned potential proposes how the ions follow a strain or a field, and directions in which it slides are pinned. That can leave one cell's modulus a fifth too high. The moduli are Voigt's averages, an upper bound. Neighbours are counted within 0.4 Å of the sum of their covalent radii but not across four-membered rings, and their means are over the atoms. The mean bond length averages each kind of bond's median. The formation energy is from the elements' crystals and molecules, whose runs had their own cutoff and k-meshes, with no correction. The electrons' responses are plain r²SCAN's. The spectrum is of independent electrons on a finer mesh, with the empty bands raised by HSE06's shift. Tauc's line is fitted where α is 100,000 to 400,000 per cm. The index is at 1550 nm, from that spectrum alone. The index leaves out the defects' absorption, below the Tauc gap or under 0.25 eV in r²SCAN. A nearly gapless cell's index can be a fifth from the others'.", "check_against_measurements": {"summary": "Against measurements on chalcogenide films and glasses, this method's mean error, and its root-mean-square error in a change, were: density 3% low and 4% (32 cases, and 1 with no value); Young's modulus 14% low and 20% (32 cases); index 7% high and 11% (18 cases); dielectric constant κ 4% high and 24% (8 cases, and 2 with no value); Tauc gap 22% low and 29% (27 cases). Over amorphous materials of all sorts, they were 1% high and 2% for 50 bond lengths, and 1% high and 13% for 53 coordination numbers. Between like materials the Tauc gap did no better than predicting no change. There were too few cases to judge dielectric constant κ. No formation energy or thermal conductivity was compared.", "properties": {"density": {"bar": "met", "least_change_taken_as_resolved": "10%"}, "Young's modulus": {"bar": "missed, with an error in a change of 20%, against a bar of 13% and 44% for predicting no change", "least_change_taken_as_resolved": "22%"}, "refractive index": {"bar": "missed, with an error in a change of 11%, against a bar of 3.5% and 22% for predicting no change", "least_change_taken_as_resolved": "13%"}, "mean bond length": {"bar": "missed, with an error in a change of 2.7% among films, against a bar of 2% and 22% for predicting no change", "least_change_taken_as_resolved": "4%"}, "mean coordination number": {"bar": "missed, with an error in a change of 13% (15% among films), against a bar of 10% and 69% for predicting no change", "least_change_taken_as_resolved": "17%"}}, "failed": {"Tauc gap, between like materials": "an error in a change of 29%, against a bar of 9% and 24% for predicting no change"}}, "atoms_in_the_cell": {"Ge": 24, "S": 22, "Sb": 28, "Te": 26}, "density_g_per_cm3": 5.054, "youngs_modulus_gpa": 23.96, "mean_coordination": 2.8, "mean_bond_length_angstrom": 2.65, "formation_energy_ev_per_atom": -0.037, "bulk_modulus_gpa": 19.319, "shear_modulus_gpa": 9.263, "failures": [], "structure_from_the_learned_potential": {"cubic_cell_side_angstrom": 14.366, "positions_angstrom": {"Ge": [[7.56, 12.827, 9.401], [1.226, 7.437, 6.055], [7.36, 6.852, 13.366], [2.117, 2.19, 5.127], [6.762, 1.39, 7.451], [5.821, 3.493, 3.365], [3.88, 1.152, 9.585], [2.892, 7.1, 9.105], [2.439, 3.106, 10.448], [9.742, 12.334, 3.541], [6.802, 9.987, 11.537], [1.77, 10.796, 4.856], [4.559, 0.846, 13.14], [7.467, 9.859, 1.447], [1.709, 14.054, 6.923], [13.381, 12.78, 4.511], [14.148, 12.005, 11.747], [6.945, 6.719, 4.878], [14.073, 8.22, 13.309], [9.043, 13.086, 7.457], [3.686, 8.348, 13.4], [5.101, 4.43, 7.923], [3.732, 7.036, 6.012], [3.259, 6.741, 11.501]], "S": [[7.975, 4.75, 13.601], [4.843, 7.979, 4.259], [10.339, 11.28, 7.238], [7.529, 1.97, 2.805], [0.785, 8.84, 4.353], [4.458, 2.098, 7.512], [1.314, 10.356, 11.392], [8.799, 11.912, 1.546], [4.725, 7.691, 7.932], [3.507, 10.737, 6.202], [2.534, 13.749, 8.936], [4.522, 4.987, 5.71], [12.312, 9.932, 2.065], [1.471, 2.86, 14.219], [12.764, 13.51, 0.962], [7.077, 5.46, 2.956], [7.352, 3.616, 6.905], [2.829, 13.683, 12.207], [0.511, 1.559, 6.915], [11.306, 7.387, 10.841], [4.615, 10.336, 12.788], [3.0, 14.311, 5.175]], "Sb": [[14.094, 4.623, 2.999], [12.719, 0.969, 5.075], [3.381, 11.606, 10.93], [6.278, 13.611, 1.96], [11.7, 10.623, 4.318], [10.992, 13.258, 13.505], [5.329, 3.097, 0.707], [14.08, 11.317, 0.937], [9.085, 1.217, 13.912], [5.677, 10.292, 4.957], [1.246, 12.654, 3.003], [9.722, 3.856, 7.907], [6.747, 0.865, 10.222], [11.409, 6.663, 4.976], [11.102, 4.996, 11.773], [13.873, 5.332, 5.859], [9.51, 1.462, 11.081], [12.434, 6.707, 8.807], [10.597, 7.138, 1.641], [3.029, 4.786, 0.258], [8.593, 4.161, 10.58], [13.188, 13.302, 9.624], [0.307, 3.391, 12.151], [12.502, 0.683, 11.807], [8.811, 1.637, 4.873], [0.541, 13.89, 13.516], [11.429, 11.005, 9.49], [9.378, 4.458, 1.487]], "Te": [[4.417, 4.379, 11.599], [6.16, 10.712, 8.971], [9.328, 11.924, 11.119], [6.549, 13.408, 13.496], [12.533, 3.935, 9.461], [7.73, 13.086, 5.151], [8.404, 8.906, 3.806], [12.239, 10.482, 12.708], [2.44, 5.213, 3.009], [3.809, 0.781, 1.484], [1.022, 8.732, 8.338], [10.672, 0.454, 3.03], [5.391, 7.284, 0.7], [9.329, 8.506, 13.855], [4.824, 11.115, 2.375], [2.038, 4.681, 8.35], [10.555, 0.795, 7.699], [9.901, 6.822, 7.413], [11.401, 2.874, 0.0], [6.643, 7.362, 10.935], [0.137, 11.895, 6.742], [10.838, 3.988, 4.211], [1.723, 8.635, 0.695], [0.24, 1.736, 3.073], [0.645, 6.26, 11.641], [12.861, 6.216, 0.223]]}}, "structure_relaxed_by_dft": {"cubic_cell_side_angstrom": 14.446, "positions_angstrom": {"Ge": [[7.698, 12.849, 9.543], [1.133, 7.482, 6.036], [7.138, 6.74, 13.514], [2.215, 2.092, 5.09], [6.762, 1.546, 7.646], [5.544, 3.386, 3.444], [3.831, 1.182, 9.618], [2.92, 7.313, 9.264], [2.203, 3.065, 10.439], [9.726, 12.497, 3.57], [6.888, 10.092, 11.796], [1.678, 10.79, 4.77], [4.555, 1.126, 13.379], [7.476, 10.16, 1.283], [1.952, 13.966, 6.84], [13.371, 12.828, 4.575], [0.186, 11.879, 11.63], [6.659, 6.434, 5.119], [14.266, 8.049, 13.531], [9.067, 13.094, 7.496], [3.678, 8.731, 13.213], [4.957, 4.543, 8.136], [3.624, 7.152, 6.018], [3.734, 6.644, 11.583]], "S": [[7.433, 4.572, 13.906], [4.784, 7.938, 4.219], [10.359, 11.288, 7.214], [7.338, 1.843, 2.946], [0.698, 8.835, 4.281], [4.475, 2.241, 7.565], [2.017, 10.637, 11.028], [8.786, 12.218, 1.582], [4.643, 7.875, 7.869], [3.493, 10.766, 6.039], [3.225, 13.565, 8.593], [4.548, 5.111, 5.779], [12.172, 9.943, 2.079], [1.54, 3.031, 14.261], [12.586, 13.586, 1.275], [6.891, 5.299, 3.156], [7.406, 3.761, 7.122], [2.567, 14.236, 12.076], [0.775, 1.397, 6.975], [11.322, 7.363, 10.686], [4.85, 10.744, 13.108], [3.118, 14.319, 5.0]], "Sb": [[14.224, 4.551, 2.925], [12.774, 0.983, 5.17], [3.881, 12.221, 11.16], [6.137, 13.854, 2.034], [11.606, 10.693, 4.338], [11.046, 13.311, 13.748], [5.394, 3.177, 0.688], [13.834, 11.422, 1.01], [9.292, 1.2, 14.033], [5.661, 10.202, 4.89], [1.099, 12.679, 2.969], [9.797, 4.007, 8.048], [6.776, 0.806, 10.439], [11.572, 6.719, 4.904], [11.205, 5.133, 11.928], [13.963, 5.325, 5.814], [9.532, 1.535, 11.118], [12.83, 6.517, 8.973], [10.318, 7.177, 1.742], [3.134, 4.925, 0.137], [8.661, 4.249, 10.725], [13.448, 13.338, 9.693], [0.151, 3.663, 12.31], [12.822, 0.48, 12.055], [8.534, 1.585, 5.097], [0.638, 13.745, 13.534], [11.661, 11.024, 9.324], [9.326, 4.346, 1.666]], "Te": [[4.538, 3.776, 11.435], [6.147, 10.769, 9.215], [9.609, 11.894, 11.084], [6.643, 13.695, 13.646], [12.547, 3.745, 9.694], [7.674, 13.093, 5.208], [8.362, 8.898, 3.503], [12.906, 10.018, 12.291], [2.48, 5.261, 2.89], [3.648, 0.747, 1.568], [0.921, 8.808, 8.302], [10.611, 0.593, 3.271], [5.315, 7.641, 0.658], [9.446, 7.959, 13.629], [4.914, 11.112, 2.313], [2.047, 4.884, 8.417], [10.521, 0.751, 7.687], [10.279, 6.934, 7.421], [11.436, 3.105, 0.071], [6.467, 7.443, 11.065], [0.199, 11.9, 6.741], [10.888, 4.048, 4.197], [1.772, 8.952, 0.591], [0.212, 1.67, 3.089], [0.692, 6.428, 11.601], [13.016, 6.324, 0.578]]}}, "run_times": ["melt and quench on a learned NEP in LAMMPS, and an anneal on PET-MAD-S 1.6, 6 runs (100 atoms): 959 to 1,276 s each on 4 vCPUs (AMD EPYC).", "r²SCAN+rVV10 relaxation in VASP, 6 runs (100 atoms): 801 to 1,742 s each on 16 vCPUs (AMD EPYC, Intel Xeon).", "r²SCAN response to a field in VASP, 3 runs (100 atoms): 1,562 to 3,584 s each on 16 vCPUs (AMD EPYC, Intel Xeon).", "r²SCAN+rVV10 force constants in VASP, 3 runs (100 atoms): 493 to 848 s each on 16 vCPUs (AMD EPYC, Intel Xeon).", "r²SCAN+rVV10 elastic constants in VASP, 6 runs (100 atoms): 999 to 1,289 s each on 16 vCPUs (AMD EPYC, Intel Xeon).", "HSE06 levels in VASP, 4 runs (100 atoms): 136 to 181 s each on 16 vCPUs (AMD EPYC, Intel Xeon).", "r²SCAN optical spectrum in VASP, 4 runs (100 atoms): 513 to 1,584 s each on 16 vCPUs (AMD EPYC).", "r²SCAN response to a field in VASP, with no result: 13,401 s on 16 vCPUs (AMD EPYC)."]}